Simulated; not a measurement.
{"formula": "TiMoSi4", "space_group": "C2/m", "property": "relaxed structure and formation energy", "method": {"name": "r²SCAN", "program": "dft", "known_error": "On alloys and other crystals with few anions or none in our tests, it missed measured formation enthalpies by 0.05 eV per atom and volumes by 1.5% on average. Its competing phases and elements may have used any of our builds. Put on one zero, their energies agreed within 0.13 meV per atom in nine of ten, but about one magnetic run in fifty ended in another state."}, "notes": ["A learned potential took the relaxation's first steps, and DFT finished it. No distortion of lower symmetry was looked for, except any that an order of spins or orbitals brings, so the crystal may be unstable against one.", "The hull is built from a list of measured and predicted phases of these elements, in the same method. Most of those were relaxed by a learned potential and then loosely by DFT, which in a few left the potential's cell as it was.", "In our tests the cohesive energies of 22 transition metals missed by 0.4 eV per atom on average, and a compound carries its elements' errors in proportion.", "The states at the Fermi level are averaged over about 0.1 eV.", "A label such as Si1 counts that element's sites, in the structure's order.", "The formation energy is relative to ω-Ti (lower in r²SCAN than its usual form), bcc Mo and diamond Si.", "The TiSi₂ in the mixture lies 23 meV per atom below its usual form, which is in space group Fddd (COD 1532210).", "Our list of phases has no other structure of this formula, so none was compared."], "values": {"formation_energy_eV_per_atom": -0.41, "energy_above_hull_meV_per_atom": 99, "cohesive_energy_eV_per_atom": 5.24, "band_gap_eV": 0.0, "states_at_fermi_level_per_eV_per_atom": 0.3, "unenhanced_sommerfeld_coefficient_mJ_per_K2_per_mol_of_atoms": 0.7, "density_g_per_cm3": 5.18, "volume_Å3_per_atom": 13.69, "magnetic_order": "none", "dimensions_of_bonding": 3, "is_polar": false, "nearest_neighbours_Å": {"Mo–Si": 2.61, "Si–Si": 2.61, "Ti–Si": 2.64}, "neighbours": {"Ti": "10 Si (4 at 2.64, 4 at 2.65 and 2 at 2.66 Å), 2 Ti at 3.17 Å and 2 Mo at 3.25 Å", "Mo": "10 Si (8 at 2.61 and 2 at 2.66 Å), 2 Mo at 3.17 Å and 2 Ti at 3.25 Å", "Si1": "2 Mo at 2.61 Å, 5 Si (2 at 2.62, 1 at 2.65 and 2 at 2.68 Å) and 3 Ti (2 at 2.65 and 1 at 2.66 Å)", "Si2": "5 Si (2 at 2.61, 2 at 2.62 and 1 at 2.65 Å), 3 Mo (2 at 2.61 and 1 at 2.66 Å) and 2 Ti at 2.64 Å"}, "lowest_mixture_of_other_formulas": [{"formula": "MoSi2", "space_group": "I4/mmm", "share_of_atoms": 0.5, "formation_energy_eV_per_atom": -0.471, "structure_is_from": "the Materials Project"}, {"formula": "TiSi2", "space_group": "Cmcm", "share_of_atoms": 0.5, "formation_energy_eV_per_atom": -0.547, "structure_is_from": "the Materials Project"}], "energy_above_that_mixture_meV_per_atom": 99}, "structure": {"cell": {"a": 8.608, "b": 3.167, "c": 6.506, "beta": 112.1}, "sites": [["Ti", "2a", 0, 0, 0], ["Mo", "2c", 0, 0, 0.5], ["Si", "4i", 0.3335, 0, 0.1726], ["Si", "4i", 0.3341, 0, 0.6639]], "relaxed_in": "r²SCAN", "before_relaxation": {"source": "a calculated one from the Alexandria database", "space_group": "C2/m", "cell": {"a": 8.663, "b": 3.188, "c": 6.518, "beta": 112.05}, "sites": [["Ti", "2a", 0, 0, 0], ["Mo", "2c", 0, 0, 0.5], ["Si", "4i", 0.3334, 0, 0.1715], ["Si", "4i", 0.334, 0, 0.6646]]}}, "notes_on_the_results": {"notes": ["No lower state came from starting with parallel or opposed spins."]}, "run_times": {"relaxation_and_ground_state": ["The learned potential PET-MAD, first guess at the structure, which DFT may not use (6 atoms): 14 s on 4 vCPUs (AMD EPYC).", "r²SCAN single point, 8 runs (6 atoms): from 9 s (480 k-points, light settings) to 30 s (1,152 k-points) on 4 vCPUs (Intel Xeon), summing to 1.9 min.", "r²SCAN single point, 4 runs (12 atoms, spin-polarised, light settings): from 9 s (240 k-points) to 14 s (242 k-points) on 16 vCPUs (Intel Xeon), summing to 46 s.", "r²SCAN relaxation, 2 runs (6 atoms): 8 s (480 k-points, 6 steps) and 14 s (1,152 k-points, 4 steps) on 16 vCPUs (Intel Xeon).", "r²SCAN single point with band energies (6 atoms, 576 k-points, bands at 777 k-points): 11 s on 16 vCPUs (Intel Xeon).", "Together these used 30 vCPU-minutes."]}}